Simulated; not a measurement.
{"formula": "K6MnSe4", "space_group": "P6_3mc", "property": "electric field gradients and quadrupole couplings", "method": {"name": "r²SCAN+rVV10", "program": "dft", "known_error": "In our tests on 74 crystals, none a known magnet or with a U, 83 quadrupole couplings lay typically 10% from the measured ones, but small ones can be far off, and in four salts with nearly degenerate d orbitals Fe's Mössbauer splittings were mostly 1.6 to 3 times too large."}, "notes": ["The gradients are for atoms at rest. Vzz is the tensor's principal value of largest size. A coupling is the size of eQVzz/h, for the isotope's tabulated quadrupole moment Q (Stone, IAEA, INDC(NDS)-0833, 2021). A site's number counts its element's sites in the structure's order.", "The gradients are those of the magnetic state, whose order, uneven filling of the orbitals or slight distortion can give a site a gradient or an asymmetry that the structure's symmetry forbids. Where it makes a site's atoms differ, the largest is given. An NQR line leaves out the hyperfine field of that order, which would split it.", "The remaining notes are on the crystal's structure and ground state.", "Without a U, the gap in r²SCAN+rVV10 of a compound with moments on an open d shell can be several times too narrow.", "r²SCAN+rVV10 can choose the wrong magnetic order, or give one to a crystal that really has none."], "structure": {"cell": {"a": 10.207, "c": 7.835}, "sites": [["K", "6c", 0.1472, 0.8528, 0], ["K", "6c", 0.4732, 0.5268, 0.3186], ["Mn", "2b", "1/3", "2/3", 0.7016], ["Se", "2b", "1/3", "2/3", 0.0299], ["Se", "6c", 0.1948, 0.8052, 0.601]], "relaxed_in": "r²SCAN+rVV10", "starting_structure": "a measured one from the Crystallography Open Database"}, "values": {"sites": {"K1": {"Vzz_1e21_V_per_m2": 1.76, "asymmetry": 0.76, "isotope": "39K", "quadrupole_coupling_size_MHz": 2.56, "highest_NQR_line_MHz": 1.4}, "K2": {"Vzz_1e21_V_per_m2": -1.6, "asymmetry": 0.1, "isotope": "39K", "quadrupole_coupling_size_MHz": 2.33, "highest_NQR_line_MHz": 1.17}, "Mn": {"Vzz_1e21_V_per_m2": 0.21, "asymmetry": 0.0, "Vzz_axis": "along c (towards a neighbouring Se)", "isotope": "55Mn", "quadrupole_coupling_size_MHz": 1.7, "highest_NQR_line_MHz": 0.511}, "Se1": {"Vzz_1e21_V_per_m2": 4.59, "asymmetry": 0.0}, "Se2": {"Vzz_1e21_V_per_m2": 6.73, "asymmetry": 0.13}}}, "ground_state": {"method": "r²SCAN+rVV10", "program": "dft", "energy_above_hull_meV_per_atom": 0, "magnetic_order": "antiferromagnetic"}, "notes_on_the_results": {"notes": ["By Löwdin's projections, Mn's d orbitals hold 5.38 electrons, and dxy + dx²−y² − (dxz + dyz)/2 − dz² is 0.00, with z along the axis of Vzz. These counts move charge from anions to cations, so they compare only between sites with like neighbours, and to about 0.03 electron. A positive imbalance makes Vzz more positive, but uneven p orbitals, which aren't counted, often outweigh it.", "The remaining notes are on the crystal's structure and ground state.", "The spins lie 7.1 Å or more apart and hardly couple, so they would be paramagnetic at all but the lowest temperatures."]}, "run_times": {"this_property": ["r²SCAN+rVV10 single point with electric field gradients (22 atoms, 80 k-points, spin-polarised): 75 s on 16 vCPUs (AMD EPYC).", "r²SCAN+rVV10 single point (22 atoms, 80 k-points, spin-polarised): 88 s on 16 vCPUs (AMD EPYC).", "Together these used 43 vCPU-minutes."]}}